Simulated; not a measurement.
{"formula": "MgPd6As4", "space_group": "P-6m2", "property": "Bader charges", "method": {"name": "r²SCAN, with Bader's analysis of the density", "program": "our DFT code", "known_error": "In our tests on over 100 crystals, our DFT code's and VASP's mean charges of an element differed by 0.01 e in the median, and by about 0.3 e at most, in perchlorates, where our DFT code's match a calculation with all the electrons."}, "notes": ["Sites are numbered by element in the order of the structure's list, and are given only where an element's atoms differ by 0.05 e or more.", "A Bader charge is not an oxidation state: in a salt it's usually smaller, and in an alloy it also counts how the atoms share the space.", "Our own script averages the atoms' charges, and gives any maximum of the density on a bond between two like atoms of a non-metal or metalloid to those atoms.", "Electrons between the atoms, as in an electride, count as an atom's unless the density has a maximum there."], "values": {"mean_charges_e": {"Mg": 1.63, "Pd": -0.15, "As": -0.18}, "charges_of_unlike_sites_e": {"Pd1": -0.01, "Pd2": -0.29, "As1": -0.03, "As2": -0.23}, "mean_basin_volumes_Å3": {"Mg": 6.8, "Pd": 17.2, "As": 18.0}}, "structure": {"cell": {"a": 7.515, "c": 3.72}, "sites": [["Mg", "1a", 0, 0, 0], ["Pd", "3j", 0.5369, 0.4631, 0], ["Pd", "3k", 0.1925, 0.8075, 0.5], ["As", "1c", "1/3", "2/3", 0], ["As", "3k", 0.8191, 0.1809, 0.5]], "relaxed_in": "r²SCAN", "starting_structure": "a calculated one from the Alexandria database"}, "ground_state": {"method": "r²SCAN", "program": "our DFT code", "energy_above_hull_meV_per_atom": 53, "magnetic_order": "none"}, "run_times": {"this_property": ["Our DFT code, r²SCAN single point with Bader charges (11 atoms, 637 k-points): 54 s on 4 vCPUs (Intel Xeon)."]}}